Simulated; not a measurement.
{"formula": "Fe23B6", "space_group": "Fm-3m", "property": "Bader charges", "method": {"name": "r²SCAN, with Bader's analysis of the density", "program": "our DFT code", "known_error": "In our tests on over 100 crystals, our DFT code's and VASP's mean charges of an element differed by 0.01 e in the median, and by about 0.3 e at most, in perchlorates, where our DFT code's match a calculation with all the electrons."}, "notes": ["Sites are numbered by element in the order of the structure's list, and are given only where an element's atoms differ by 0.05 e or more.", "A Bader charge is not an oxidation state: in a salt it's usually smaller, and in an alloy it also counts how the atoms share the space.", "Our own script averages the atoms' charges, and gives any maximum of the density on a bond between two like atoms of a non-metal or metalloid to those atoms.", "Electrons between the atoms, as in an electride, count as an atom's unless the density has a maximum there.", "The remaining notes are on the crystal's structure and ground state.", "r²SCAN puts the magnetic metals Cr, Fe and Co too low in energy beside many of their compounds, so one that has been made can seem unstable, most of all where that element is among its competing phases.", "r²SCAN can give a metal moments that are too large, or that the real one lacks, and can choose the wrong order."], "values": {"mean_charges_e": {"Fe": 0.24, "B": -0.92}, "charges_of_unlike_sites_e": {"Fe1": 0.31, "Fe2": 0.32, "Fe3": 0.25, "Fe4": 0.22}, "mean_basin_volumes_Å3": {"Fe": 10.9, "B": 8.8}}, "structure": {"cell": {"a": 10.666}, "sites": [["Fe", "4a", 0, 0, 0], ["Fe", "8c", 0.25, 0.25, 0.25], ["Fe", "32f", 0.383, 0.383, 0.383], ["Fe", "48h", 0, 0.1719, 0.1719], ["B", "24e", 0.2748, 0, 0]], "relaxed_in": "r²SCAN", "starting_structure": "a calculated one from the Materials Project"}, "ground_state": {"method": "r²SCAN", "program": "our DFT code", "energy_above_hull_meV_per_atom": 33, "magnetic_order": "ferromagnetic"}, "run_times": {"this_property": ["Our DFT code, r²SCAN single point with Bader charges (29 atoms, 7×7×7 k-mesh, spin-polarised): 45 s on 16 vCPUs (AMD EPYC)."]}}